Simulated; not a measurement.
{"material": "amorphous Si₀.₈In₀.₂O₁.₁₆N₀.₅ on GaN", "family": "amorphous insulators on GaN and silicon carbide", "design": {"channel": "GaN", "host": "Si", "guest": "In", "share": 0.2, "nitrogen": 0.3}, "what": "one periodic stack of amorphous Si₀.₈In₀.₂O₁.₁₆N₀.₅ and GaN(0001), with two interfaces", "formula": "Ga120In10H18N148O62Si40", "method": "Quenched from the melt with the learned potential PET-MAD, and partly relaxed in r²SCAN with the channel's inner planes held. The barriers use this stack's line-up, HSE06 edges for the channel, and dielectric-dependent PBE0 edges for the vibrating glass. The channel is two mirrored halves, whose backs are capped with hydrogen and face each other across a gap.", "check_against_measurements": {"summary": "Barriers for holes were compared with 18 photoemission values from three groups, mostly of simple oxides on GaN. A change of insulator within one group's values was 0.63 eV off, against 1.03 eV for predicting no change, but among the metal oxides alone it was hardly better than predicting no change. Barriers for electrons failed the same check (1.6 eV off, no better than no change), and oxynitrides, the interface's own dipole and the other properties are unchecked.", "properties": {"barrier for holes": {"bar": "missed, with an error in a change of 0.63 eV, where 0.5 was allowed and predicting no change gives 1.03", "least_change_taken_as_resolved": "0.65 eV"}}, "failed": {"barrier for electrons": "an error in a change of 1.63 eV, against a bar of 0.50 and 1.60 for predicting no change"}}, "known_limit": "Against 12 measured cases on GaN and SiC, ten of this method's conduction edges were within about 0.8 eV, as often high as low. MgO's was about 3 eV too low, and that of an oxide of Al and Ti 1.5 eV too high. So a change in the barrier for electrons between insulators was no better than predicting none.", "caveats": ["By our own rule, a cell is partly crystallised if its cations' strongest Bragg peak is over half a perfect crystal's. Glassy ones have 0.15 to 0.4 of it, and some lie between.", "The hybrid's gaps of these glasses can miss those of real films by about 2 eV either way. Silica's is 9.9 eV against a measured 8.9 (Afanas'ev and Stesmans, 2000), and MgO's barriers on GaN are 2.3 eV for holes and 0.1 for electrons, against a measured 1.2 and 2.8 (Supardan and colleagues, 2019)."], "against_photoemission": "This very pair wasn't compared. In the check's SiO₂ on GaN, the barrier for holes is within 0.1 eV of the median of 2 series of measurements (whose values span 1.2 eV). Nitrogen moves the valence edge, and this design may miss by another amount.", "quench_ps": 13.8, "partly_crystallised": false, "strongest_bragg_peak_of_the_cations": 0.205, "barriers_ev": {"electrons": 2.051, "holes": 0.052}, "r2scan_gap_at_one_k_point_ev": 0.097, "largest_force_left_ev_angstrom": 0.12, "structure_from_learned_potential": {"lattice_angstrom": [[9.567, 5.524, 0.0], [-9.567, 5.524, 0.0], [0.0, 0.0, 47.613]], "sites_fractional": [["Ga", 0.0024, 0.4999, 0.586], ["Ga", 0.1642, 0.8384, 0.585], ["Ga", 0.0011, 0.9986, 0.5903], ["Ga", 0.1689, 0.3393, 0.5865], ["Ga", 0.3375, 0.6723, 0.588], ["Ga", 0.3338, 0.1687, 0.5887], ["Ga", 0.4961, 0.4948, 0.5867], ["Ga", 0.6703, 0.8315, 0.5897], ["Ga", 0.4994, 0.0068, 0.5905], ["Ga", 0.6698, 0.331, 0.5913], ["Ga", 0.8298, 0.6571, 0.5915], ["Ga", 0.8377, 0.1651, 0.5853], ["N", 0.169, 0.6715, 0.5752], ["N", 0.3375, 0.0052, 0.5748], ["N", 0.1657, 0.1665, 0.5763], ["N", 0.3344, 0.5047, 0.574], ["N", 0.5055, 0.8413, 0.5776], ["N", 0.503, 0.3307, 0.5758], ["N", 0.666, 0.6622, 0.5766], ["N", 0.8354, 0.9951, 0.5757], ["N", 0.6681, 0.1645, 0.5762], ["N", 0.8326, 0.4959, 0.5761], ["N", 0.989, 0.8283, 0.5757], ["N", 0.002, 0.3338, 0.5733], ["Ga", 0.1672, 0.6671, 0.5339], ["Ga", 0.3351, 0.0015, 0.534], ["Ga", 0.1664, 0.166, 0.5345], ["Ga", 0.3336, 0.5008, 0.5335], ["Ga", 0.5013, 0.8352, 0.5351], ["Ga", 0.5009, 0.3326, 0.5346], ["Ga", 0.6674, 0.6662, 0.535], ["Ga", 0.8338, 0.9985, 0.5344], ["Ga", 0.666, 0.1665, 0.5347], ["Ga", 0.8323, 0.4995, 0.5348], ["Ga", 0.9968, 0.8322, 0.5345], ["Ga", 0.0005, 0.3335, 0.5331], ["N", 0.0, 0.5, 0.5213], ["N", 0.1667, 0.8333, 0.5213], ["N", 0.0, 0.0, 0.5213], ["N", 0.1667, 0.3333, 0.5213], ["N", 0.3333, 0.6667, 0.5213], ["N", 0.3333, 0.1667, 0.5213], ["N", 0.5, 0.5, 0.5213], ["N", 0.6667, 0.8333, 0.5213], ["N", 0.5, 0.0, 0.5213], ["N", 0.6667, 0.3333, 0.5213], ["N", 0.8333, 0.6667, 0.5213], ["N", 0.8333, 0.1667, 0.5213], ["Ga", 0.0, 0.5, 0.4802], ["Ga", 0.1667, 0.8333, 0.4802], ["Ga", 0.0, 0.0, 0.4802], ["Ga", 0.1667, 0.3333, 0.4802], ["Ga", 0.3333, 0.6667, 0.4802], ["Ga", 0.3333, 0.1667, 0.4802], ["Ga", 0.5, 0.5, 0.4802], ["Ga", 0.6667, 0.8333, 0.4802], ["Ga", 0.5, 0.0, 0.4802], ["Ga", 0.6667, 0.3333, 0.4802], ["Ga", 0.8333, 0.6667, 0.4802], ["Ga", 0.8333, 0.1667, 0.4802], ["N", 0.1667, 0.6667, 0.4667], ["N", 0.3333, 1.0, 0.4667], ["N", 0.1667, 0.1667, 0.4667], ["N", 0.3333, 0.5, 0.4667], ["N", 0.5, 0.8333, 0.4667], ["N", 0.5, 0.3333, 0.4667], ["N", 0.6667, 0.6667, 0.4667], ["N", 0.8333, 1.0, 0.4667], ["N", 0.6667, 0.1667, 0.4667], ["N", 0.8333, 0.5, 0.4667], ["N", 0.0, 0.8333, 0.4667], ["N", 1.0, 0.3333, 0.4667], ["Ga", 0.1667, 0.6667, 0.4256], ["Ga", 0.3333, 1.0, 0.4256], ["Ga", 0.1667, 0.1667, 0.4256], ["Ga", 0.3333, 0.5, 0.4256], ["Ga", 0.5, 0.8333, 0.4256], ["Ga", 0.5, 0.3333, 0.4256], ["Ga", 0.6667, 0.6667, 0.4256], ["Ga", 0.8333, 1.0, 0.4256], ["Ga", 0.6667, 0.1667, 0.4256], ["Ga", 0.8333, 0.5, 0.4256], ["Ga", 0.0, 0.8333, 0.4256], ["Ga", 1.0, 0.3333, 0.4256], ["N", 0.0, 0.5, 0.4122], ["N", 0.1667, 0.8333, 0.4122], ["N", 0.0, 0.0, 0.4122], ["N", 0.1667, 0.3333, 0.4122], ["N", 0.3333, 0.6667, 0.4122], ["N", 0.3333, 0.1667, 0.4122], ["N", 0.5, 0.5, 0.4122], ["N", 0.6667, 0.8333, 0.4122], ["N", 0.5, 0.0, 0.4122], ["N", 0.6667, 0.3333, 0.4122], ["N", 0.8333, 0.6667, 0.4122], ["N", 0.8333, 0.1667, 0.4122], ["Ga", 0.0, 0.5, 0.3711], ["Ga", 0.1667, 0.8333, 0.3711], ["Ga", 0.0, 0.0, 0.3711], ["Ga", 0.1667, 0.3333, 0.3711], ["Ga", 0.3333, 0.6667, 0.3711], ["Ga", 0.3333, 0.1667, 0.3711], ["Ga", 0.5, 0.5, 0.3711], ["Ga", 0.6667, 0.8333, 0.3711], ["Ga", 0.5, 0.0, 0.3711], ["Ga", 0.6667, 0.3333, 0.3711], ["Ga", 0.8333, 0.6667, 0.3711], ["Ga", 0.8333, 0.1667, 0.3711], ["N", 0.1667, 0.6667, 0.3576], ["N", 0.3333, 1.0, 0.3576], ["N", 0.1667, 0.1667, 0.3576], ["N", 0.3333, 0.5, 0.3576], ["N", 0.5, 0.8333, 0.3576], ["N", 0.5, 0.3333, 0.3576], ["N", 0.6667, 0.6667, 0.3576], ["N", 0.8333, 1.0, 0.3576], ["N", 0.6667, 0.1667, 0.3576], ["N", 0.8333, 0.5, 0.3576], ["N", 0.0, 0.8333, 0.3576], ["N", 1.0, 0.3333, 0.3576], ["H", 0.3333, 1.0, 0.3362], ["H", 0.1667, 0.1667, 0.3362], ["H", 0.3333, 0.5, 0.3362], ["H", 0.5, 0.8333, 0.3362], ["H", 0.6667, 0.6667, 0.3362], ["H", 0.6667, 0.1667, 0.3362], ["H", 0.8333, 0.5, 0.3362], ["H", 0.0, 0.8333, 0.3362], ["H", 1.0, 0.3333, 0.3362], ["Ga", 0.0065, 0.5036, 0.9991], ["Ga", 0.1643, 0.8357, 0.999], ["Ga", 0.9969, 0.0016, 0.0018], ["Ga", 0.1665, 0.3344, 0.9988], ["Ga", 0.3445, 0.6739, 0.9974], ["Ga", 0.328, 0.1684, 0.0035], ["Ga", 0.5006, 0.5043, 0.9965], ["Ga", 0.6715, 0.8384, 0.9983], ["Ga", 0.5086, 0.0211, 0.9972], ["Ga", 0.6543, 0.3227, 0.9999], ["Ga", 0.8267, 0.6681, 0.0053], ["Ga", 0.8314, 0.1626, 0.0025], ["N", 0.1734, 0.6721, 0.012], ["N", 0.3324, 0.0011, 0.0128], ["N", 0.1637, 0.1685, 0.0152], ["N", 0.3343, 0.5017, 0.012], ["N", 0.5068, 0.8484, 0.0109], ["N", 0.4973, 0.3368, 0.0134], ["N", 0.6601, 0.6661, 0.0141], ["N", 0.8319, 0.9986, 0.0158], ["N", 0.6711, 0.1731, 0.0156], ["N", 0.8299, 0.4982, 0.0106], ["N", 0.9967, 0.8317, 0.0142], ["N", 0.9997, 0.334, 0.0128], ["Ga", 0.1689, 0.6679, 0.0536], ["Ga", 0.334, 0.9995, 0.0541], ["Ga", 0.166, 0.1674, 0.0553], ["Ga", 0.3339, 0.5002, 0.0533], ["Ga", 0.5016, 0.8364, 0.0529], ["Ga", 0.5003, 0.3351, 0.0544], ["Ga", 0.6639, 0.6665, 0.0549], ["Ga", 0.8325, 0.999, 0.0554], ["Ga", 0.6666, 0.1667, 0.0554], ["Ga", 0.8331, 0.4983, 0.0542], ["Ga", 0.0009, 0.8343, 0.0552], ["Ga", 0.0004, 0.3329, 0.0542], ["N", 0.0, 0.5, 0.068], ["N", 0.1667, 0.8333, 0.068], ["N", 0.0, 0.0, 0.068], ["N", 0.1667, 0.3333, 0.068], ["N", 0.3333, 0.6667, 0.068], ["N", 0.3333, 0.1667, 0.068], ["N", 0.5, 0.5, 0.068], ["N", 0.6667, 0.8333, 0.068], ["N", 0.5, 0.0, 0.068], ["N", 0.6667, 0.3333, 0.068], ["N", 0.8333, 0.6667, 0.068], ["N", 0.8333, 0.1667, 0.068], ["Ga", 0.0, 0.5, 0.1091], ["Ga", 0.1667, 0.8333, 0.1091], ["Ga", 0.0, 0.0, 0.1091], ["Ga", 0.1667, 0.3333, 0.1091], ["Ga", 0.3333, 0.6667, 0.1091], ["Ga", 0.3333, 0.1667, 0.1091], ["Ga", 0.5, 0.5, 0.1091], ["Ga", 0.6667, 0.8333, 0.1091], ["Ga", 0.5, 0.0, 0.1091], ["Ga", 0.6667, 0.3333, 0.1091], ["Ga", 0.8333, 0.6667, 0.1091], ["Ga", 0.8333, 0.1667, 0.1091], ["N", 0.1667, 0.6667, 0.1225], ["N", 0.3333, 1.0, 0.1225], ["N", 0.1667, 0.1667, 0.1225], ["N", 0.3333, 0.5, 0.1225], ["N", 0.5, 0.8333, 0.1225], ["N", 0.5, 0.3333, 0.1225], ["N", 0.6667, 0.6667, 0.1225], ["N", 0.8333, 1.0, 0.1225], ["N", 0.6667, 0.1667, 0.1225], ["N", 0.8333, 0.5, 0.1225], ["N", 0.0, 0.8333, 0.1225], ["N", 1.0, 0.3333, 0.1225], ["Ga", 0.1667, 0.6667, 0.1636], ["Ga", 0.3333, 1.0, 0.1636], ["Ga", 0.1667, 0.1667, 0.1636], ["Ga", 0.3333, 0.5, 0.1636], ["Ga", 0.5, 0.8333, 0.1636], ["Ga", 0.5, 0.3333, 0.1636], ["Ga", 0.6667, 0.6667, 0.1636], ["Ga", 0.8333, 1.0, 0.1636], ["Ga", 0.6667, 0.1667, 0.1636], ["Ga", 0.8333, 0.5, 0.1636], ["Ga", 0.0, 0.8333, 0.1636], ["Ga", 1.0, 0.3333, 0.1636], ["N", 0.0, 0.5, 0.1771], ["N", 0.1667, 0.8333, 0.1771], ["N", 0.0, 0.0, 0.1771], ["N", 0.1667, 0.3333, 0.1771], ["N", 0.3333, 0.6667, 0.1771], ["N", 0.3333, 0.1667, 0.1771], ["N", 0.5, 0.5, 0.1771], ["N", 0.6667, 0.8333, 0.1771], ["N", 0.5, 0.0, 0.1771], ["N", 0.6667, 0.3333, 0.1771], ["N", 0.8333, 0.6667, 0.1771], ["N", 0.8333, 0.1667, 0.1771], ["Ga", 0.0, 0.5, 0.2182], ["Ga", 0.1667, 0.8333, 0.2182], ["Ga", 0.0, 0.0, 0.2182], ["Ga", 0.1667, 0.3333, 0.2182], ["Ga", 0.3333, 0.6667, 0.2182], ["Ga", 0.3333, 0.1667, 0.2182], ["Ga", 0.5, 0.5, 0.2182], ["Ga", 0.6667, 0.8333, 0.2182], ["Ga", 0.5, 0.0, 0.2182], ["Ga", 0.6667, 0.3333, 0.2182], ["Ga", 0.8333, 0.6667, 0.2182], ["Ga", 0.8333, 0.1667, 0.2182], ["N", 0.1667, 0.6667, 0.2316], ["N", 0.3333, 1.0, 0.2316], ["N", 0.1667, 0.1667, 0.2316], ["N", 0.3333, 0.5, 0.2316], ["N", 0.5, 0.8333, 0.2316], ["N", 0.5, 0.3333, 0.2316], ["N", 0.6667, 0.6667, 0.2316], ["N", 0.8333, 1.0, 0.2316], ["N", 0.6667, 0.1667, 0.2316], ["N", 0.8333, 0.5, 0.2316], ["N", 0.0, 0.8333, 0.2316], ["N", 1.0, 0.3333, 0.2316], ["H", 0.3333, 1.0, 0.2531], ["H", 0.1667, 0.1667, 0.2531], ["H", 0.3333, 0.5, 0.2531], ["H", 0.5, 0.8333, 0.2531], ["H", 0.6667, 0.6667, 0.2531], ["H", 0.6667, 0.1667, 0.2531], ["H", 0.8333, 0.5, 0.2531], ["H", 0.0, 0.8333, 0.2531], ["H", 1.0, 0.3333, 0.2531], ["O", 0.8811, 0.8966, 0.7483], ["In", 0.3735, 0.0022, 0.7822], ["O", 0.9589, 0.4874, 0.9083], ["O", 0.1948, 0.9475, 0.8725], ["Si", 0.1416, 0.1598, 0.9488], ["Si", 0.5422, 0.4662, 0.9276], ["Si", 0.5143, 0.389, 0.6889], ["N", 0.0971, 0.4369, 0.714], ["N", 0.511, 0.555, 0.8206], ["Si", 0.0137, 0.1931, 0.6417], ["O", 0.0569, 0.5125, 0.9619], ["Si", 0.2179, 0.8606, 0.9351], ["O", 0.5618, 0.845, 0.7298], ["O", 0.9107, 0.7389, 0.6756], ["N", 0.2056, 0.929, 0.6715], ["N", 0.8995, 0.4897, 0.6769], ["In", 0.1465, 0.3728, 0.8101], ["Si", 0.9472, 0.4282, 0.7938], ["O", 0.8247, 0.0032, 0.9219], ["Si", 0.46, 0.4594, 0.7505], ["Si", 0.4355, 0.6396, 0.8367], ["Si", 0.3202, 0.5071, 0.8951], ["O", 0.4294, 0.6736, 0.9635], ["O", 0.7967, 0.9562, 0.6986], ["O", 0.6866, 0.0719, 0.8178], ["Si", 0.8673, 0.9504, 0.8515], ["Si", 0.1713, 0.5183, 0.6389], ["Si", 0.933, 0.9927, 0.7216], ["N", 0.3286, 0.1816, 0.6325], ["N", 0.0008, 0.0249, 0.9633], ["N", 0.466, 0.0623, 0.8567], ["O", 0.3324, 0.8247, 0.9481], ["Si", 0.2397, 0.0859, 0.8928], ["Si", 0.0673, 0.8281, 0.693], ["Si", 0.023, 0.6298, 0.8903], ["N", 0.677, 0.1503, 0.9172], ["O", 0.8224, 0.6207, 0.63], ["O", 0.5076, 0.4103, 0.7218], ["N", 0.0681, 0.422, 0.7718], ["Si", 0.8201, 0.5743, 0.6628], ["O", 0.2156, 0.2363, 0.8154], ["O", 0.2646, 0.8118, 0.8346], ["O", 0.1757, 0.5862, 0.6697], ["N", 0.9376, 0.3136, 0.8189], ["Si", 0.6163, 0.8503, 0.699], ["O", 0.486, 0.8596, 0.7833], ["O", 0.7944, 0.3972, 0.7815], ["Si", 0.8081, 0.7178, 0.8965], ["Si", 0.2958, 0.9647, 0.8457], ["In", 0.4936, 0.6462, 0.65], ["O", 0.5223, 0.8772, 0.6761], ["O", 0.9438, 0.2692, 0.9297], ["O", 0.0378, 0.591, 0.8078], ["O", 0.5592, 0.4981, 0.961], ["O", 0.6756, 0.8079, 0.6284], ["Si", 0.8459, 0.8836, 0.7837], ["In", 0.2039, 0.7779, 0.7492], ["N", 0.2291, 0.2888, 0.68], ["Si", 0.4009, 0.7344, 0.9349], ["O", 0.014, 0.991, 0.7913], ["Si", 0.41, 0.1619, 0.9437], ["O", 0.7355, 0.8139, 0.9644], ["O", 0.5379, 0.1755, 0.7653], ["N", 0.3022, 0.6579, 0.7466], ["O", 0.0311, 0.0015, 0.8447], ["In", 0.4272, 0.3655, 0.8432], ["O", 0.8941, 0.8119, 0.9234], ["O", 0.7405, 0.2515, 0.8573], ["N", 0.0914, 0.707, 0.7104], ["O", 0.795, 0.3757, 0.952], ["O", 0.7966, 0.821, 0.8735], ["N", 0.1717, 0.3497, 0.6287], ["Si", 0.6076, 0.5924, 0.7905], ["O", 0.087, 0.6026, 0.8627], ["N", 0.5346, 0.3049, 0.9255], ["O", 0.7594, 0.0978, 0.9674], ["O", 0.4618, 0.0316, 0.6325], ["O", 0.774, 0.7121, 0.7895], ["N", 0.323, 0.0293, 0.9196], ["O", 0.0227, 0.1612, 0.7218], ["N", 0.9675, 0.2386, 0.6715], ["O", 0.4321, 0.595, 0.87], ["Si", 0.8155, 0.1849, 0.8384], ["N", 0.381, 0.4148, 0.6752], ["O", 0.1805, 0.3955, 0.8797], ["Si", 0.1791, 0.0109, 0.643], ["O", 0.7875, 0.9012, 0.8214], ["O", 0.8767, 0.1666, 0.6231], ["O", 0.1303, 0.8562, 0.9621], ["N", 0.1377, 0.1253, 0.9139], ["N", 0.327, 0.6637, 0.6283], ["O", 0.5824, 0.3592, 0.865], ["N", 0.5603, 0.4304, 0.7754], ["In", 0.8301, 0.8659, 0.6589], ["Si", 0.1893, 0.4815, 0.7467], ["Si", 0.636, 0.9147, 0.8072], ["N", 0.8699, 0.1004, 0.861], ["O", 0.4936, 0.2359, 0.6774], ["Si", 0.9508, 0.4192, 0.938], ["O", 0.2895, 0.4035, 0.7471], ["O", 0.5227, 0.84, 0.9141], ["O", 0.7203, 0.9198, 0.7779], ["Si", 0.791, 0.1188, 0.9345], ["N", 0.6566, 0.3008, 0.6306], ["O", 0.451, 0.4623, 0.6248], ["In", 0.3347, 0.8426, 0.6577], ["O", 0.8992, 0.6587, 0.8817], ["O", 0.2886, 0.6065, 0.9152], ["N", 0.532, 0.1586, 0.9665], ["O", 0.3966, 0.4431, 0.9145], ["Si", 0.0545, 0.5484, 0.6955], ["O", 0.5343, 0.8066, 0.832], ["N", 0.5265, 0.6297, 0.7627], ["Si", 0.1294, 0.0631, 0.8166], ["Si", 0.1621, 0.6437, 0.8322], ["Si", 0.649, 0.2548, 0.9382], ["Si", 0.4724, 0.7492, 0.7574], ["Si", 0.5911, 0.2354, 0.8499], ["O", 0.2915, 0.1696, 0.9629], ["O", 0.6599, 0.5043, 0.6743], ["O", 0.168, 0.3082, 0.9607], ["Si", 0.6208, 0.3167, 0.7836], ["O", 0.6647, 0.5887, 0.9086], ["O", 0.16, 0.8954, 0.6204], ["O", 0.0326, 0.944, 0.7056], ["O", 0.0244, 0.4814, 0.6243], ["O", 0.1334, 0.753, 0.9106], ["Si", 0.4965, 0.191, 0.6443], ["N", 0.0277, 0.0365, 0.6366], ["Si", 0.8634, 0.9101, 0.944], ["N", 0.2623, 0.0283, 0.816], ["O", 0.5737, 0.2673, 0.8163], ["O", 0.3021, 0.2116, 0.8709], ["In", 0.029, 0.2034, 0.8905], ["Si", 0.314, 0.3337, 0.6439], ["In", 0.5115, 0.9969, 0.8941], ["O", 0.6275, 0.7218, 0.6838], ["Si", 0.087, 0.2897, 0.6985], ["In", 0.8295, 0.3051, 0.6531], ["N", 0.2687, 0.5777, 0.8252]]}, "structure_after_r2scan": {"lattice_angstrom": [[9.567, 5.524, 0.0], [-9.567, 5.524, 0.0], [0.0, 0.0, 47.613]], "sites_fractional": [["Ga", 0.0026, 0.4989, 0.5864], ["Ga", 0.1644, 0.8371, 0.5856], ["Ga", 0.0012, 0.9971, 0.5914], ["Ga", 0.1688, 0.3379, 0.5871], ["Ga", 0.3381, 0.6711, 0.5889], ["Ga", 0.3337, 0.1675, 0.5893], ["Ga", 0.4963, 0.4937, 0.5875], ["Ga", 0.671, 0.83, 0.5907], ["Ga", 0.4992, 0.0054, 0.5914], ["Ga", 0.67, 0.3297, 0.5919], ["Ga", 0.8295, 0.6549, 0.5918], ["Ga", 0.8375, 0.164, 0.5859], ["N", 0.1696, 0.6709, 0.5754], ["N", 0.3374, 0.0044, 0.5751], ["N", 0.166, 0.1656, 0.5766], ["N", 0.3343, 0.5032, 0.5743], ["N", 0.506, 0.8401, 0.5779], ["N", 0.5028, 0.3296, 0.576], ["N", 0.6658, 0.6607, 0.5767], ["N", 0.8358, 0.9941, 0.576], ["N", 0.668, 0.1628, 0.5763], ["N", 0.8329, 0.4941, 0.576], ["N", 0.9892, 0.8272, 0.576], ["N", 0.0023, 0.3326, 0.5735], ["Ga", 0.1674, 0.6672, 0.5343], ["Ga", 0.3352, 0.0015, 0.5343], ["Ga", 0.1663, 0.1659, 0.5349], ["Ga", 0.3336, 0.5007, 0.5339], ["Ga", 0.5015, 0.8353, 0.5356], ["Ga", 0.5008, 0.3326, 0.5349], ["Ga", 0.6673, 0.6661, 0.5353], ["Ga", 0.8338, 0.9982, 0.5348], ["Ga", 0.6659, 0.1662, 0.535], ["Ga", 0.8323, 0.4992, 0.535], ["Ga", 0.9967, 0.8322, 0.5349], ["Ga", 0.0005, 0.3334, 0.5333], ["N", 0.0, 0.5, 0.5213], ["N", 0.1667, 0.8333, 0.5213], ["N", 0.0, 0.0, 0.5213], ["N", 0.1667, 0.3333, 0.5213], ["N", 0.3333, 0.6667, 0.5213], ["N", 0.3333, 0.1667, 0.5213], ["N", 0.5, 0.5, 0.5213], ["N", 0.6667, 0.8333, 0.5213], ["N", 0.5, 0.0, 0.5213], ["N", 0.6667, 0.3333, 0.5213], ["N", 0.8333, 0.6667, 0.5213], ["N", 0.8333, 0.1667, 0.5213], ["Ga", 0.0, 0.5, 0.4802], ["Ga", 0.1667, 0.8333, 0.4802], ["Ga", 0.0, 0.0, 0.4802], ["Ga", 0.1667, 0.3333, 0.4802], ["Ga", 0.3333, 0.6667, 0.4802], ["Ga", 0.3333, 0.1667, 0.4802], ["Ga", 0.5, 0.5, 0.4802], ["Ga", 0.6667, 0.8333, 0.4802], ["Ga", 0.5, 0.0, 0.4802], ["Ga", 0.6667, 0.3333, 0.4802], ["Ga", 0.8333, 0.6667, 0.4802], ["Ga", 0.8333, 0.1667, 0.4802], ["N", 0.1667, 0.6667, 0.4667], ["N", 0.3333, 1.0, 0.4667], ["N", 0.1667, 0.1667, 0.4667], ["N", 0.3333, 0.5, 0.4667], ["N", 0.5, 0.8333, 0.4667], ["N", 0.5, 0.3333, 0.4667], ["N", 0.6667, 0.6667, 0.4667], ["N", 0.8333, 1.0, 0.4667], ["N", 0.6667, 0.1667, 0.4667], ["N", 0.8333, 0.5, 0.4667], ["N", 0.0, 0.8333, 0.4667], ["N", 1.0, 0.3333, 0.4667], ["Ga", 0.1667, 0.6667, 0.4256], ["Ga", 0.3333, 1.0, 0.4256], ["Ga", 0.1667, 0.1667, 0.4256], ["Ga", 0.3333, 0.5, 0.4256], ["Ga", 0.5, 0.8333, 0.4256], ["Ga", 0.5, 0.3333, 0.4256], ["Ga", 0.6667, 0.6667, 0.4256], ["Ga", 0.8333, 1.0, 0.4256], ["Ga", 0.6667, 0.1667, 0.4256], ["Ga", 0.8333, 0.5, 0.4256], ["Ga", 0.0, 0.8333, 0.4256], ["Ga", 1.0, 0.3333, 0.4256], ["N", 0.0, 0.5, 0.4122], ["N", 0.1667, 0.8333, 0.4122], ["N", 0.0, 0.0, 0.4122], ["N", 0.1667, 0.3333, 0.4122], ["N", 0.3333, 0.6667, 0.4122], ["N", 0.3333, 0.1667, 0.4122], ["N", 0.5, 0.5, 0.4122], ["N", 0.6667, 0.8333, 0.4122], ["N", 0.5, 0.0, 0.4122], ["N", 0.6667, 0.3333, 0.4122], ["N", 0.8333, 0.6667, 0.4122], ["N", 0.8333, 0.1667, 0.4122], ["Ga", 0.0, 0.5, 0.3711], ["Ga", 0.1667, 0.8333, 0.3711], ["Ga", 0.0, 0.0, 0.3711], ["Ga", 0.1667, 0.3333, 0.3711], ["Ga", 0.3333, 0.6667, 0.3711], ["Ga", 0.3333, 0.1667, 0.3711], ["Ga", 0.5, 0.5, 0.3711], ["Ga", 0.6667, 0.8333, 0.3711], ["Ga", 0.5, 0.0, 0.3711], ["Ga", 0.6667, 0.3333, 0.3711], ["Ga", 0.8333, 0.6667, 0.3711], ["Ga", 0.8333, 0.1667, 0.3711], ["N", 0.1667, 0.6667, 0.3576], ["N", 0.3333, 1.0, 0.3576], ["N", 0.1667, 0.1667, 0.3576], ["N", 0.3333, 0.5, 0.3576], ["N", 0.5, 0.8333, 0.3576], ["N", 0.5, 0.3333, 0.3576], ["N", 0.6667, 0.6667, 0.3576], ["N", 0.8333, 1.0, 0.3576], ["N", 0.6667, 0.1667, 0.3576], ["N", 0.8333, 0.5, 0.3576], ["N", 0.0, 0.8333, 0.3576], ["N", 1.0, 0.3333, 0.3576], ["H", 0.3333, 1.0, 0.3362], ["H", 0.1667, 0.1667, 0.3362], ["H", 0.3333, 0.5, 0.3362], ["H", 0.5, 0.8333, 0.3362], ["H", 0.6667, 0.6667, 0.3362], ["H", 0.6667, 0.1667, 0.3362], ["H", 0.8333, 0.5, 0.3362], ["H", 0.0, 0.8333, 0.3362], ["H", 1.0, 0.3333, 0.3362], ["Ga", 0.006, 0.5029, 0.9989], ["Ga", 0.1635, 0.8338, 0.9995], ["Ga", 0.9997, 0.0022, 0.0022], ["Ga", 0.1665, 0.3339, 0.9986], ["Ga", 0.347, 0.6735, 0.9978], ["Ga", 0.3293, 0.1674, 0.0035], ["Ga", 0.5003, 0.5021, 0.9967], ["Ga", 0.6732, 0.8346, 0.9987], ["Ga", 0.5087, 0.0188, 0.9975], ["Ga", 0.6597, 0.3278, 0.0005], ["Ga", 0.8239, 0.6778, 0.0008], ["Ga", 0.8298, 0.1595, 0.0027], ["N", 0.1743, 0.6706, 0.0119], ["N", 0.3323, 0.9998, 0.0131], ["N", 0.1662, 0.1699, 0.0153], ["N", 0.3339, 0.5002, 0.0121], ["N", 0.5089, 0.848, 0.0112], ["N", 0.4983, 0.3351, 0.0134], ["N", 0.6557, 0.6624, 0.0149], ["N", 0.8331, 0.997, 0.0159], ["N", 0.6718, 0.1738, 0.0156], ["N", 0.8323, 0.5053, 0.0097], ["N", 0.9972, 0.8317, 0.0142], ["N", 0.9985, 0.332, 0.0127], ["Ga", 0.1688, 0.6676, 0.0534], ["Ga", 0.3336, 0.9992, 0.0541], ["Ga", 0.1662, 0.1676, 0.0553], ["Ga", 0.3339, 0.4999, 0.0533], ["Ga", 0.5021, 0.8364, 0.053], ["Ga", 0.5002, 0.3349, 0.0544], ["Ga", 0.6645, 0.6659, 0.0549], ["Ga", 0.8327, 0.9988, 0.0554], ["Ga", 0.6667, 0.1669, 0.0553], ["Ga", 0.8334, 0.5009, 0.0533], ["Ga", 0.9997, 0.8331, 0.0547], ["Ga", 0.0003, 0.3328, 0.054], ["N", 0.0, 0.5, 0.068], ["N", 0.1667, 0.8333, 0.068], ["N", 0.0, 0.0, 0.068], ["N", 0.1667, 0.3333, 0.068], ["N", 0.3333, 0.6667, 0.068], ["N", 0.3333, 0.1667, 0.068], ["N", 0.5, 0.5, 0.068], ["N", 0.6667, 0.8333, 0.068], ["N", 0.5, 0.0, 0.068], ["N", 0.6667, 0.3333, 0.068], ["N", 0.8333, 0.6667, 0.068], ["N", 0.8333, 0.1667, 0.068], ["Ga", 0.0, 0.5, 0.1091], ["Ga", 0.1667, 0.8333, 0.1091], ["Ga", 0.0, 0.0, 0.1091], ["Ga", 0.1667, 0.3333, 0.1091], ["Ga", 0.3333, 0.6667, 0.1091], ["Ga", 0.3333, 0.1667, 0.1091], ["Ga", 0.5, 0.5, 0.1091], ["Ga", 0.6667, 0.8333, 0.1091], ["Ga", 0.5, 0.0, 0.1091], ["Ga", 0.6667, 0.3333, 0.1091], ["Ga", 0.8333, 0.6667, 0.1091], ["Ga", 0.8333, 0.1667, 0.1091], ["N", 0.1667, 0.6667, 0.1225], ["N", 0.3333, 1.0, 0.1225], ["N", 0.1667, 0.1667, 0.1225], ["N", 0.3333, 0.5, 0.1225], ["N", 0.5, 0.8333, 0.1225], ["N", 0.5, 0.3333, 0.1225], ["N", 0.6667, 0.6667, 0.1225], ["N", 0.8333, 1.0, 0.1225], ["N", 0.6667, 0.1667, 0.1225], ["N", 0.8333, 0.5, 0.1225], ["N", 0.0, 0.8333, 0.1225], ["N", 1.0, 0.3333, 0.1225], ["Ga", 0.1667, 0.6667, 0.1636], ["Ga", 0.3333, 1.0, 0.1636], ["Ga", 0.1667, 0.1667, 0.1636], ["Ga", 0.3333, 0.5, 0.1636], ["Ga", 0.5, 0.8333, 0.1636], ["Ga", 0.5, 0.3333, 0.1636], ["Ga", 0.6667, 0.6667, 0.1636], ["Ga", 0.8333, 1.0, 0.1636], ["Ga", 0.6667, 0.1667, 0.1636], ["Ga", 0.8333, 0.5, 0.1636], ["Ga", 0.0, 0.8333, 0.1636], ["Ga", 1.0, 0.3333, 0.1636], ["N", 0.0, 0.5, 0.1771], ["N", 0.1667, 0.8333, 0.1771], ["N", 0.0, 0.0, 0.1771], ["N", 0.1667, 0.3333, 0.1771], ["N", 0.3333, 0.6667, 0.1771], ["N", 0.3333, 0.1667, 0.1771], ["N", 0.5, 0.5, 0.1771], ["N", 0.6667, 0.8333, 0.1771], ["N", 0.5, 0.0, 0.1771], ["N", 0.6667, 0.3333, 0.1771], ["N", 0.8333, 0.6667, 0.1771], ["N", 0.8333, 0.1667, 0.1771], ["Ga", 0.0, 0.5, 0.2182], ["Ga", 0.1667, 0.8333, 0.2182], ["Ga", 0.0, 0.0, 0.2182], ["Ga", 0.1667, 0.3333, 0.2182], ["Ga", 0.3333, 0.6667, 0.2182], ["Ga", 0.3333, 0.1667, 0.2182], ["Ga", 0.5, 0.5, 0.2182], ["Ga", 0.6667, 0.8333, 0.2182], ["Ga", 0.5, 0.0, 0.2182], ["Ga", 0.6667, 0.3333, 0.2182], ["Ga", 0.8333, 0.6667, 0.2182], ["Ga", 0.8333, 0.1667, 0.2182], ["N", 0.1667, 0.6667, 0.2316], ["N", 0.3333, 1.0, 0.2316], ["N", 0.1667, 0.1667, 0.2316], ["N", 0.3333, 0.5, 0.2316], ["N", 0.5, 0.8333, 0.2316], ["N", 0.5, 0.3333, 0.2316], ["N", 0.6667, 0.6667, 0.2316], ["N", 0.8333, 1.0, 0.2316], ["N", 0.6667, 0.1667, 0.2316], ["N", 0.8333, 0.5, 0.2316], ["N", 0.0, 0.8333, 0.2316], ["N", 1.0, 0.3333, 0.2316], ["H", 0.3333, 1.0, 0.2531], ["H", 0.1667, 0.1667, 0.2531], ["H", 0.3333, 0.5, 0.2531], ["H", 0.5, 0.8333, 0.2531], ["H", 0.6667, 0.6667, 0.2531], ["H", 0.6667, 0.1667, 0.2531], ["H", 0.8333, 0.5, 0.2531], ["H", 0.0, 0.8333, 0.2531], ["H", 1.0, 0.3333, 0.2531], ["O", 0.8852, 0.8926, 0.7489], ["In", 0.3823, 0.9991, 0.7839], ["O", 0.9635, 0.4724, 0.9086], ["O", 0.1959, 0.9361, 0.873], ["Si", 0.1482, 0.1596, 0.9487], ["Si", 0.549, 0.4596, 0.9281], ["Si", 0.5154, 0.3854, 0.6896], ["N", 0.0975, 0.4336, 0.7144], ["N", 0.5168, 0.5459, 0.8223], ["Si", 0.0143, 0.1912, 0.6421], ["O", 0.059, 0.5, 0.9622], ["Si", 0.2175, 0.8496, 0.9356], ["O", 0.5593, 0.8387, 0.7309], ["O", 0.9113, 0.7336, 0.6742], ["N", 0.2055, 0.9289, 0.6723], ["N", 0.8967, 0.4831, 0.6773], ["In", 0.1532, 0.3681, 0.8111], ["Si", 0.9508, 0.4207, 0.795], ["O", 0.8163, 0.9772, 0.9244], ["Si", 0.4619, 0.4543, 0.7514], ["Si", 0.4417, 0.6326, 0.8377], ["Si", 0.3284, 0.5025, 0.8956], ["O", 0.4436, 0.6771, 0.9648], ["O", 0.7949, 0.959, 0.7001], ["O", 0.691, 0.0656, 0.8182], ["Si", 0.8724, 0.9433, 0.8519], ["Si", 0.1727, 0.5182, 0.6392], ["Si", 0.9321, 0.99, 0.7226], ["N", 0.3282, 0.1797, 0.6327], ["N", 0.0093, 0.0249, 0.9636], ["N", 0.4695, 0.0548, 0.8573], ["O", 0.3298, 0.812, 0.9493], ["Si", 0.2404, 0.075, 0.8932], ["Si", 0.0639, 0.8226, 0.6929], ["Si", 0.0266, 0.6161, 0.8909], ["N", 0.6802, 0.1371, 0.9179], ["O", 0.8182, 0.6086, 0.6294], ["O", 0.5083, 0.4036, 0.7223], ["N", 0.0695, 0.4132, 0.7725], ["Si", 0.8186, 0.5678, 0.6625], ["O", 0.22, 0.2292, 0.8153], ["O", 0.2697, 0.8046, 0.8352], ["O", 0.1737, 0.5817, 0.6701], ["N", 0.9428, 0.3049, 0.8198], ["Si", 0.6166, 0.851, 0.7004], ["O", 0.4885, 0.8564, 0.7841], ["O", 0.7975, 0.3916, 0.7833], ["Si", 0.8165, 0.7093, 0.8967], ["Si", 0.2991, 0.9567, 0.8464], ["In", 0.4951, 0.6429, 0.6512], ["O", 0.523, 0.8794, 0.6775], ["O", 0.9449, 0.2518, 0.9305], ["O", 0.0424, 0.582, 0.809], ["O", 0.5637, 0.4932, 0.9615], ["O", 0.6783, 0.8046, 0.6292], ["Si", 0.8487, 0.8761, 0.7851], ["In", 0.2119, 0.7814, 0.7488], ["N", 0.2313, 0.2881, 0.6802], ["Si", 0.4027, 0.7262, 0.936], ["O", 0.018, 0.9817, 0.7917], ["Si", 0.4118, 0.1529, 0.9437], ["O", 0.7701, 0.7944, 0.9692], ["O", 0.5447, 0.1707, 0.7655], ["N", 0.3021, 0.6532, 0.7477], ["O", 0.0368, 0.9982, 0.8451], ["In", 0.4276, 0.3513, 0.8431], ["O", 0.908, 0.8049, 0.9231], ["O", 0.7444, 0.2455, 0.8576], ["N", 0.0895, 0.7029, 0.7101], ["O", 0.7983, 0.3606, 0.9526], ["O", 0.8051, 0.8124, 0.8736], ["N", 0.1717, 0.3479, 0.6292], ["Si", 0.6096, 0.5849, 0.7918], ["O", 0.0954, 0.5932, 0.8635], ["N", 0.5403, 0.2979, 0.9264], ["O", 0.7566, 0.0802, 0.9683], ["O", 0.4595, 0.0278, 0.6328], ["O", 0.7765, 0.704, 0.79], ["N", 0.3218, 0.0185, 0.9201], ["O", 0.0271, 0.1585, 0.7226], ["N", 0.9681, 0.2333, 0.6722], ["O", 0.4385, 0.6007, 0.8714], ["Si", 0.8184, 0.1764, 0.8393], ["N", 0.3834, 0.4148, 0.6759], ["O", 0.1913, 0.3898, 0.8793], ["Si", 0.1785, 0.0084, 0.6435], ["O", 0.7945, 0.8965, 0.8215], ["O", 0.8777, 0.1679, 0.6235], ["O", 0.1278, 0.845, 0.9623], ["N", 0.141, 0.1196, 0.914], ["N", 0.3296, 0.6623, 0.6291], ["O", 0.5854, 0.3522, 0.8655], ["N", 0.5624, 0.4242, 0.7759], ["In", 0.8316, 0.8676, 0.661], ["Si", 0.1908, 0.477, 0.7475], ["Si", 0.6393, 0.9085, 0.8077], ["N", 0.87, 0.0903, 0.8622], ["O", 0.4935, 0.2327, 0.6775], ["Si", 0.9535, 0.404, 0.9385], ["O", 0.2917, 0.3995, 0.7468], ["O", 0.5221, 0.8315, 0.9149], ["O", 0.7211, 0.9095, 0.7784], ["Si", 0.7907, 0.1007, 0.9353], ["N", 0.6559, 0.2954, 0.6309], ["O", 0.4503, 0.4603, 0.6253], ["In", 0.3343, 0.8398, 0.6597], ["O", 0.902, 0.6436, 0.8821], ["O", 0.2913, 0.5931, 0.9173], ["N", 0.5306, 0.1455, 0.9662], ["O", 0.4044, 0.4363, 0.9144], ["Si", 0.053, 0.5436, 0.6961], ["O", 0.5412, 0.7992, 0.8322], ["N", 0.5256, 0.6224, 0.7643], ["Si", 0.1339, 0.0559, 0.8169], ["Si", 0.1689, 0.6367, 0.8329], ["Si", 0.6509, 0.2416, 0.9388], ["Si", 0.4722, 0.7424, 0.7588], ["Si", 0.5941, 0.2281, 0.8505], ["O", 0.2961, 0.1661, 0.9629], ["O", 0.6586, 0.5023, 0.6743], ["O", 0.176, 0.308, 0.9607], ["Si", 0.6242, 0.3109, 0.7843], ["O", 0.6734, 0.5851, 0.9099], ["O", 0.1591, 0.8925, 0.6209], ["O", 0.0209, 0.9369, 0.7035], ["O", 0.027, 0.4828, 0.6244], ["O", 0.1353, 0.7397, 0.9112], ["Si", 0.4956, 0.188, 0.6445], ["N", 0.0288, 0.0359, 0.6365], ["Si", 0.8778, 0.899, 0.9449], ["N", 0.2663, 0.0211, 0.8167], ["O", 0.5728, 0.2577, 0.8168], ["O", 0.3041, 0.1991, 0.8709], ["In", 0.0359, 0.1999, 0.8903], ["Si", 0.3134, 0.3316, 0.6447], ["In", 0.5154, 0.9882, 0.8942], ["O", 0.6298, 0.7241, 0.6847], ["Si", 0.0873, 0.2863, 0.6995], ["In", 0.8271, 0.298, 0.6545], ["N", 0.2761, 0.5723, 0.8255]]}, "definitions": "The barrier for holes is the channel's valence edge less the insulator's, and that for electrons is the insulator's conduction edge less the channel's. By our own rule, the glass's valence edge passes over one filled level for every 20 anions, which in oxides usually puts it 0.2 to 0.7 eV under the highest, and with nitrogen can put it further. Its conduction edge passes over up to as many empty levels that are spread over fewer than ten atoms.", "run_times": ["r²SCAN and HSE06 on the channel's crystal (4 atoms): 11 s on 16 vCPUs (Intel Xeon).", "melt, quench and vibrations of the glass with PET-MAD, 6 runs (122 atoms): 2,942 to 3,242 s each on 4 vCPUs (AMD EPYC).", "r²SCAN relaxation of the glass in the DFT code, 5 runs (122 atoms): 268 to 362 s each on 16 vCPUs (Intel Xeon).", "levels of the glass in the DFT code, once with HSE06 and twice with dielectric-dependent PBE0, 5 runs (122 atoms): 294 to 440 s each on 16 vCPUs (Intel Xeon).", "r²SCAN relaxation of the glass in the DFT code, with no result: 646 s on 16 vCPUs (Intel Xeon).", "melt and quench of the insulator on the channel with PET-MAD, 10 runs (308 atoms): 714 to 1,751 s each on 16 vCPUs (AMD EPYC, Intel Xeon).", "r²SCAN relaxation of the stack in the DFT code, 10 runs (398 atoms): 426 to 1,520 s each on 16 vCPUs (Intel Xeon)."]}